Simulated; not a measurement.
{"formula": "HfTa5", "space_group": "Cmmm", "property": "relaxed structure and formation energy", "method": {"name": "r²SCAN", "program": "dft", "known_error": "On alloys and other crystals with few anions or none in our tests, it missed measured formation enthalpies by 0.05 eV per atom and volumes by 1.5% on average. Its competing phases and elements may have used any of our builds. Put on one zero, their energies agreed within 0.13 meV per atom in nine of ten, but about one magnetic run in fifty ended in another state."}, "notes": ["A learned potential took the relaxation's first steps, and DFT finished it. No distortion of lower symmetry was looked for, except any that an order of spins or orbitals brings, so the crystal may be unstable against one.", "The values with spin–orbit coupling rest on a further run, with no atom moved. All the others leave it out.", "The hull is built from a list of measured and predicted phases of these elements, in the same method. Most of those were relaxed by a learned potential and then loosely by DFT, which in a few left the potential's cell as it was.", "In our tests the cohesive energies of 22 transition metals missed by 0.4 eV per atom on average, and a compound carries its elements' errors in proportion.", "The states at the Fermi level are averaged over about 0.1 eV.", "A label such as Ta1 counts that element's sites, in the structure's order.", "The formation energy is relative to hcp Hf and bcc Ta.", "Our list of phases has no other structure of this formula, so none was compared."], "structure": {"cell": {"a": 4.719, "b": 10.011, "c": 4.735}, "sites": [["Hf", "2a", 0, 0, 0], ["Ta", "2c", 0.5, 0, 0.5], ["Ta", "4i", 0, 0.327, 0], ["Ta", "4j", 0, 0.1728, 0.5]], "relaxed_in": "r²SCAN", "before_relaxation": {"source": "a calculated one from the Alexandria database", "space_group": "Cmmm", "cell": {"a": 4.742, "b": 10.059, "c": 4.736}, "sites": [["Hf", "2a", 0, 0, 0], ["Ta", "2c", 0.5, 0, 0.5], ["Ta", "4i", 0, 0.3268, 0], ["Ta", "4j", 0, 0.1731, 0.5]]}}, "values": {"formation_energy_eV_per_atom": 0.072, "energy_above_hull_meV_per_atom": 80, "cohesive_energy_eV_per_atom": 7.62, "band_gap_eV": 0.0, "states_at_fermi_level_per_eV_per_atom": 1.47, "unenhanced_sommerfeld_coefficient_mJ_per_K2_per_mol_of_atoms": 3.47, "density_g_per_cm3": 16.08, "volume_Å3_per_atom": 18.64, "magnetic_order": "none", "formation_energy_with_spin_orbit_eV_per_atom": 0.071, "band_gap_with_spin_orbit_eV": 0.0, "states_at_fermi_level_with_spin_orbit_per_eV_per_atom": 1.5, "dimensions_of_bonding": 3, "is_polar": false, "nearest_neighbours_Å": {"Ta–Ta": 2.82, "Hf–Ta": 2.93}, "neighbours": {"Hf": "14 Ta (8 at 2.93, 2 at 3.27 and 4 at 3.34 Å)", "Ta1": "10 Ta (8 at 2.93 and 2 at 3.28 Å) and 4 Hf at 3.34 Å", "Ta2": "11 Ta (6 at 2.82 to 2.93 and 5 at 3.34 to 3.46 Å) and 3 Hf (2 at 2.93 and 1 at 3.27 Å)", "Ta3": "12 Ta at 2.82 to 3.46 Å and 2 Hf at 2.93 Å"}, "lowest_mixture_of_other_formulas": [{"formula": "Ta", "space_group": "P-42_1m", "share_of_atoms": 0.833, "formation_energy_eV_per_atom": -0.01, "lies_below_the_elements_reference": true, "structure_is_from": "the Materials Project"}, {"formula": "Hf", "share_of_atoms": 0.167}], "energy_above_that_mixture_meV_per_atom": 80}, "notes_on_the_results": {"notes": ["No lower state came from starting with parallel or opposed spins."]}, "run_times": {"relaxation_and_ground_state": ["The learned potential PET-MAD, first guess at the structure, which DFT may not use (6 atoms): 11 s on 4 vCPUs (Intel Xeon).", "r²SCAN single point, 14 runs: from 9 s (6 atoms, 288 k-points, light settings) to 32 s (12 atoms, 144 k-points, spin-polarised, light settings) on 4 vCPUs (Intel Xeon), summing to 5.0 min.", "r²SCAN relaxation (6 atoms, 320 k-points, 5 steps): 20 s on 4 vCPUs (Intel Xeon).", "r²SCAN relaxation (6 atoms, 864 k-points, 4 steps): 19 s on 16 vCPUs (Intel Xeon).", "r²SCAN single point with band energies (6 atoms, 420 k-points, bands at 342 k-points): 10 s on 16 vCPUs (Intel Xeon).", "r²SCAN single point with density of states (6 atoms, 162 k-points, 1,296-point k-mesh for the density of states): 20 s on 4 vCPUs (Intel Xeon).", "r²SCAN+SOC single point with density of states (6 atoms, 162 k-points, 1,296-point k-mesh for the density of states): 27 s on 16 vCPUs (Intel Xeon).", "Together these used 38 vCPU-minutes."]}}